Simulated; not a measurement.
{"material": "amorphous In₆₅W₁₈Ge₁₁Si₆ oxide", "nominal_atomic_percent": {"Ge": 3.85, "In": 22.77, "O": 64.97, "Si": 2.1, "W": 6.3}, "how_its_cells_were_made": "The learned potential PET-MAD-S 1.6 cooled 6 melts of about 98 atoms (starting temperature 3000 to 3600 K) at 66 to 78 K/ps, with its pressure corrected to DFT's, to 45% of their starting temperature, and then to 300 K in a few ps. VASP, in r²SCAN+rVV10 without spin, then relaxed each glass's atoms and volume at 0 K. Springs kept the hot anions from pairing. So fast a quench leaves more disorder than a real glass has, and the composition may really crystallise or unmix.", "cell": "Number 5 of 6. One cell's values scatter about the glass's.", "atoms_in_the_cell": {"Ge": 4, "In": 22, "O": 63, "Si": 2, "W": 6}, "structure": {"method": "A learned potential's quench, last relaxed in r²SCAN+rVV10 by our DFT code.", "cubic_cell_side_angstrom": 10.921, "positions_angstrom": {"Ge": [[2.03, 7.88, 0.28], [4.02, 6.37, 2.13], [9.97, 3.91, 1.61], [0.77, 1.33, 9.4]], "In": [[2.31, 4.2, 4.08], [2.47, 3.34, 0.65], [9.27, 3.39, 4.55], [6.79, 5.38, 6.91], [8.42, 10.8, 9.06], [5.34, 7.63, 5.09], [0.8, 2.94, 6.84], [3.38, 10.77, 10.04], [9.02, 7.38, 8.88], [0.65, 1.37, 3.21], [4.81, 9.55, 1.96], [4.14, 1.4, 2.54], [3.52, 5.42, 6.8], [7.97, 0.86, 2.84], [0.8, 6.9, 6.16], [6.49, 2.36, 7.83], [4.87, 5.35, 9.91], [6.0, 4.18, 3.82], [0.56, 9.75, 7.74], [1.0, 5.29, 9.49], [5.78, 10.76, 5.42], [8.98, 3.69, 9.49]], "O": [[5.04, 4.68, 8.0], [6.81, 9.52, 9.05], [6.26, 3.75, 10.3], [5.07, 7.38, 9.55], [2.25, 1.68, 10.31], [5.99, 0.03, 3.32], [0.55, 4.21, 0.75], [1.29, 0.26, 4.75], [9.91, 5.58, 9.3], [2.92, 4.64, 10.1], [1.71, 8.92, 6.19], [2.46, 6.57, 1.4], [0.54, 3.26, 4.75], [9.56, 10.67, 7.26], [7.7, 6.56, 10.57], [5.72, 3.1, 6.11], [9.16, 10.32, 1.6], [4.1, 9.35, 4.96], [8.23, 5.19, 5.14], [9.54, 9.23, 9.92], [7.67, 1.75, 9.45], [4.74, 0.38, 0.68], [9.88, 2.32, 2.53], [6.58, 8.6, 1.24], [9.1, 0.34, 4.54], [5.32, 6.12, 0.93], [3.32, 9.04, 0.44], [6.21, 9.05, 6.45], [2.39, 6.05, 5.07], [7.23, 7.13, 7.86], [3.16, 10.59, 2.97], [8.81, 7.26, 2.1], [1.17, 1.01, 7.68], [7.13, 1.39, 1.01], [7.35, 0.82, 6.54], [4.45, 7.32, 7.02], [4.45, 2.66, 4.09], [7.48, 7.69, 4.44], [1.23, 10.3, 9.68], [2.24, 2.6, 2.59], [10.17, 0.81, 10.24], [4.62, 2.86, 1.06], [2.99, 3.34, 6.08], [0.46, 8.53, 0.88], [9.76, 4.93, 3.05], [9.63, 2.23, 6.3], [4.68, 7.7, 3.03], [0.14, 3.03, 8.97], [0.78, 0.24, 1.42], [10.55, 7.89, 7.54], [4.18, 9.72, 8.44], [7.07, 5.67, 2.73], [8.64, 3.92, 0.56], [7.46, 2.73, 3.74], [1.37, 5.1, 7.38], [5.42, 5.57, 5.28], [1.67, 8.46, 3.52], [3.97, 4.85, 2.94], [5.1, 1.44, 9.29], [7.89, 3.9, 7.77], [10.21, 7.1, 4.67], [1.71, 7.26, 9.64], [4.21, 0.93, 6.17]], "Si": [[8.95, 0.75, 6.1], [4.31, 2.44, 5.71]], "W": [[7.15, 6.93, 1.25], [8.72, 6.55, 3.9], [10.54, 10.13, 0.51], [5.51, 8.52, 8.22], [5.91, 2.06, 10.83], [2.34, 9.66, 4.54]]}}, "density": {"method": "The volume that VASP's r²SCAN+rVV10 gave after the learned potential's quench.", "known_error": "It was 4% from the measured density (root mean square) in 45 oxide glasses and dense films.", "g_per_cm3": 6.35}, "thermal_conductivity": {"method": "Calculated by the harmonic theory of Allen and Feldman, in r²SCAN+rVV10 without spin, by our plane-wave PAW DFT code. That relaxed the cell's atoms again at its volume, to 0.003 eV/Å, and found its force constants by perturbation theory, at 500 eV and Γ. They were interpolated to 4×4×4 wavevectors, with the long-ranged forces of the Born charges. A mode's diffusivity sums its couplings to the others by the heat flux, and we gave that sum's delta function a Gaussian's standard deviation of 1.1 meV, which is four spacings of the lower half of the modes. The modes have Bose–Einstein statistics, and the structure is frozen at every temperature. Anharmonicity, the long free paths of sound waves, any electrons' heat and a film's interfaces are left out.", "known_error": "It usually reads low, and it failed its check on films. For about 55 bulk oxide glasses at room temperature, it gave a median 0.8 of the measured value, and 0.65 to 1.1 for eight in ten. About a quarter of those were measured as diffusivities, which we multiplied by our own heat capacities. For 19 oxide and nitride films the median was 0.8 too, but that range was 0.5 to 1.6, and it predicted the changes between one laboratory's films no better than assuming none. In–Zn and In–Ga–Zn oxides read 0.45 to 0.75, and no oxide of Hf or Zr could be checked. Other temperatures are nearly unchecked, and the cold values can be much lower still, as Si₃N₄'s was at 100 K.", "at_300_k_w_per_m_k": 0.617, "along_x_y_and_z_at_300_k_w_per_m_k": [0.602, 0.608, 0.64], "by_temperature_w_per_m_k": {"100 K": 0.368, "150 K": 0.469, "200 K": 0.536, "250 K": 0.583, "300 K": 0.617, "400 K": 0.659, "500 K": 0.684, "600 K": 0.698}}, "dielectric_response": {"method": "Perturbation theory in r²SCAN+rVV10 by our DFT code, on a shifted 2×2×2 mesh, with the ions' part from the harmonic modes at Γ. One soft mode can dominate that part in a cell.", "known_error": "These weren't themselves checked against measurements. In 356 oxide cells both constants were a median 2% above those of a method in VASP, whose static constant erred by about 25% against measured oxides. That one was 1.6 to 1.8 times too high for five of nine films with much La or Zr, and only 0.4 to 0.6 of the four highest measured constants, those of Nb₂O₅, SrTa₂O₆, LaLuO₃ and a bismuth borate.", "electronic_dielectric_constant": 3.98, "static_dielectric_constant": 14.6, "mean_born_charges_e": {"Ge": 3.4, "In": 3.39, "O": -2.04, "Si": 3.14, "W": 5.62}}, "run_times": ["r²SCAN+rVV10 relaxation, perturbation theory with a field and Allen–Feldman sums in our DFT code (97 atoms): 530 s on 16 vCPUs (AMD EPYC)."]}